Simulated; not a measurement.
{"material": "HfO2 with Sc on 6.25% of the cation sites and compensating vacancies on 1.56% of the O sites, as a (001) film at +1% biaxial strain", "series": ["Fluorite oxides with 2 Sc on cation sites and 1 anion vacancy, in a cell of 32 formula units, as a (001) film at +1% strain: the host changes", "HfO2 with 2 X on cation sites and 1 anion vacancy, in a cell of 32 formula units, as a (001) film at +1% strain: the element X changes", "HfO2 with 2 Sc on cation sites and 1 anion vacancy, in a cell of 32 formula units, as a (001) film: the strain changes"], "method": "Plane-wave PAW DFT in our DFT code, with static nuclei, in a neutral periodic cell of 32 formula units, Hf30Sc2O63. Structures were searched with the learned potential PET-MAD, which also proposed the steps, and relaxed on r²SCAN+rVV10's forces at the k-point (¼, ¼, ¼). Values in r²SCAN, PBEsol and LDA are each relaxed again in that functional, on its own lattice, and HSE06's are single points on the r²SCAN+rVV10 structures. Energies, gaps and charges are taken on four k-points that include Γ, after a search for lower electronic states, which also tries spin in the main method, and in the others if the gap is narrow. A gap is between the last filled and the first empty level there, a defect's included. The smooth cutoff is centred at 570 eV, or 510 eV in HSE06. The film is a bulk cell with no surfaces, whose plane is held at this strain from the same composition's stress-free polar phase (positive is tensile). It can stretch and shear out of that plane. The polar phase's long axis is a, its polar and spacer layers alternate along b, and its polar axis is c. Space groups are those of the pure oxides. Each phase was tested for a plateau by relaxing its atoms further, towards 0.001 eV/Å, and then its cell if they moved, and any fall of over 0.5 meV per formula unit was kept. The cations are in one fixed quasi-random arrangement. Coordinations are Hoppe's effective ones, with their weighted bond lengths. PET-MAD tried each compensating vacancy or guest anion on each site in turn, separately in each stress-free phase. The search for the tetragonal phase leans against forms in which Hf and Zr lose their eighth bond, and of two searches for a sevenfold phase, one that keeps it whole is preferred to one that half collapses. Each rival phase is clamped to the same plane, in the lowest of the orientations that fit it best. The polar phase has the film's named orientation, and is listed again in its own lowest one, which is the fair match for its rivals. Lattices are in the first one's axes. The orientations that are tried follow the pure phase's shape and symmetry, so with dopants or vacancies an untried one can lie lower. The other methods keep the main one's orientations, which needn't be their lowest, as the functionals differ in how far they favour a denser one. A phase that wasn't found may last in an orientation that fits less well. Two cells' levels are lined up by the mean electrostatic potential at their O atoms. There is no vibrational, surface or interface energy.", "known_errors": ["The checks against measurements give mean differences, for r²SCAN+rVV10 unless another method is named. Our marks were set beforehand. A value's is in brackets, and changes between compositions or stresses have to be within 50% of their size, with 80% going the right way.", "The polar phase's lattice constants, against measured ones of HfO2 with Ce, Y or Zr and of ZrO2: 0.6% off on 16 values (mark 1%). This met our marks.", "The HSE06 gap, against a film of Hf0.5Zr0.5O2: 6% too high on 1 value (mark 10%). This met our marks.", "The tetragonal phase's energy over the monoclinic's at 0 K, against the heats of that change in hot HfO2 and ZrO2: 28% too high on 2 values (mark 30%); the change is 98% off. This missed our marks.", "Whether the dopants with which one lab found a high remanent polarisation (Y, La, Sr, Ba, Nd, Sm and Er) favour polar over monoclinic HfO2, at 6.25%, more than those with a low one (Al, Ga, In, Mg, Co and Ni): 42 of 42 pairs go the right way. This met our marks. The order within either group wasn't tested.", "Which way HfO2's phases move with more Y, Sr, Ba, Mg or Ce, against experiment: 5 of 6 go the right way. This met our marks. The wrong one is Mg's.", "Other dopants weren't checked, nor the effects of vacancies or strain.", "VASP's r²SCAN+rVV10 differs by 6% on 23 energies (of 36 meV per formula unit on average).", "In undoped crystals, on 33 energies (of 47 meV per formula unit on average), the differences from the RPA are 6% for r²SCAN+rVV10, 33% for r²SCAN, 13% for PBEsol, 35% for LDA and 50% for HSE06.", "A doped cell's stress-free phases are searched twice, the second time harder. So a lower form may remain.", "Another quasi-random arrangement of the dopants changed 84 energies between phases by 24% on average, and 28 meV per formula unit at most."], "energy_over_the_polar_phase_meV_per_formula_unit": {"monoclinic (P2₁/c)": {"r²SCAN+rVV10": -43.2, "r²SCAN": -56.1, "PBEsol": -57.9, "LDA": -49.2, "HSE06": -61.7, "methods_agree_on_the_sign": "yes"}, "antipolar orthorhombic (Pbca)": {"r²SCAN+rVV10": -20.0, "r²SCAN": -15.3, "PBEsol": -17.0, "LDA": -19.7, "HSE06": -10.4, "methods_agree_on_the_sign": "yes"}, "best-oriented polar": {"r²SCAN+rVV10": -6.0, "r²SCAN": -5.8, "PBEsol": -5.4, "LDA": -5.4, "HSE06": -3.1, "methods_agree_on_the_sign": "yes"}}, "lowest_of_these": {"r²SCAN+rVV10": "monoclinic", "r²SCAN": "monoclinic", "PBEsol": "monoclinic", "LDA": "monoclinic", "HSE06": "monoclinic"}, "changes": {"from": "HfO2 with Sc on 6.25% of the cation sites and compensating vacancies on 1.56% of the O sites, as a (001) film at 0% biaxial strain", "the monoclinic (P2₁/c) phase's energy over that of the polar phase in the film's named orientation, in meV per formula unit": {"r²SCAN+rVV10": -4.3, "r²SCAN": -3.3, "PBEsol": -4.6, "LDA": -5.6, "HSE06": -3.8, "methods_agree_on_the_sign": "yes"}, "the antipolar orthorhombic (Pbca) phase's energy over that of the polar phase in the film's named orientation, in meV per formula unit": {"r²SCAN+rVV10": -5.8, "r²SCAN": -4.5, "PBEsol": -5.3, "LDA": -6.2, "HSE06": 0.1, "methods_agree_on_the_sign": "too close to tell"}, "the best-oriented polar phase's energy over that of the polar phase in the film's named orientation, in meV per formula unit": {"r²SCAN+rVV10": -6.0, "r²SCAN": -5.8, "PBEsol": -5.4, "LDA": -5.4, "HSE06": -3.1, "methods_agree_on_the_sign": "yes"}, "the polar phase's gap, in eV": {"r²SCAN+rVV10": 0.01, "r²SCAN": 0.0, "PBEsol": 0.01, "LDA": 0.01, "HSE06": 0.0, "methods_agree_on_the_sign": "too close to tell"}, "the polar phase's last filled and first empty levels, in eV": {"HSE06": [-0.02, -0.02]}}, "phases": {"polar orthorhombic (Pca2₁)": {"search": "PET-MAD relaxed 17 starts, of which 17 kept this phase, and r²SCAN+rVV10 refined 1.", "r²SCAN+rVV10": {"a_b_c_A": [5.276, 5.069, 5.025], "angles_deg": [89.8, 89.8, 90.0], "volume_per_cation_site_A3": 33.6, "by_element": {"Sc": {"coordination": 6.2, "bond_A": 2.143, "bader_charge_e": 2.12}, "Hf": {"coordination": 6.7, "bond_A": 2.135, "bader_charge_e": 2.73}, "O": {"coordination": 3.4, "bond_A": 2.135, "bader_charge_e": -1.37}}, "mean_anion_shifts_from_fluorite_A": {"tetragonal_along_a": 0.35, "polar_along_c": 0.265, "antipolar_along_c": 0.268}, "mean_stress_in_the_plane_GPa": 4.6, "rms_shift_from_the_pure_phase_A": 0.08}, "r²SCAN": {"a_b_c_A": [5.292, 5.08, 5.042], "angles_deg": [89.8, 89.8, 90.0]}, "PBEsol": {"a_b_c_A": [5.273, 5.068, 5.022], "angles_deg": [89.8, 89.8, 90.0]}, "LDA": {"a_b_c_A": [5.226, 5.027, 4.976], "angles_deg": [89.8, 89.8, 90.0]}, "gap_eV": {"r²SCAN+rVV10": 3.9, "r²SCAN": 3.99, "PBEsol": 3.53, "LDA": 3.47, "HSE06": 5.06}, "lowest_sites_found": [{"what": "anion vacancy", "bonded_sites": ["Hf", "Hf", "Sc"], "nearest_dopant_A": 2.0}]}, "monoclinic (P2₁/c)": {"search": "PET-MAD relaxed 22 starts, of which 22 kept this phase, and r²SCAN+rVV10 refined 4.", "r²SCAN+rVV10": {"a_b_c_A": [5.276, 5.069, 5.213], "angles_deg": [99.1, 90.0, 90.0], "volume_per_cation_site_A3": 34.42, "by_element": {"Sc": {"coordination": 6.2, "bond_A": 2.135, "bader_charge_e": 2.11}, "Hf": {"coordination": 6.7, "bond_A": 2.13, "bader_charge_e": 2.72}, "O": {"coordination": 3.4, "bond_A": 2.131, "bader_charge_e": -1.36}}, "mean_stress_in_the_plane_GPa": 3.4}, "r²SCAN": {"a_b_c_A": [5.292, 5.08, 5.241], "angles_deg": [99.2, 90.0, 90.0]}, "PBEsol": {"a_b_c_A": [5.273, 5.068, 5.225], "angles_deg": [99.4, 90.0, 90.0]}, "LDA": {"a_b_c_A": [5.226, 5.027, 5.175], "angles_deg": [99.4, 90.0, 90.0]}, "gap_eV": {"r²SCAN+rVV10": 4.08, "r²SCAN": 4.16, "PBEsol": 3.69, "LDA": 3.62, "HSE06": 5.26}, "last_filled_and_first_empty_levels'_shifts_from_the_polar_phase_eV": {"HSE06": [-0.04, 0.15]}, "lowest_sites_found": [{"what": "anion vacancy", "bonded_sites": ["Hf", "Hf", "Sc"], "nearest_dopant_A": 2.1}]}, "antipolar orthorhombic (Pbca)": {"search": "PET-MAD relaxed 18 starts, of which 18 kept this phase, and r²SCAN+rVV10 refined 2.", "r²SCAN+rVV10": {"a_b_c_A": [5.276, 5.069, 4.963], "angles_deg": [90.1, 89.6, 90.0], "volume_per_cation_site_A3": 33.18, "by_element": {"Sc": {"coordination": 6.3, "bond_A": 2.146, "bader_charge_e": 2.12}, "Hf": {"coordination": 6.8, "bond_A": 2.135, "bader_charge_e": 2.73}, "O": {"coordination": 3.4, "bond_A": 2.134, "bader_charge_e": -1.37}}, "mean_stress_in_the_plane_GPa": 3.1}, "r²SCAN": {"a_b_c_A": [5.292, 5.08, 4.977], "angles_deg": [90.1, 89.6, 90.0]}, "PBEsol": {"a_b_c_A": [5.273, 5.068, 4.962], "angles_deg": [90.1, 89.6, 90.0]}, "LDA": {"a_b_c_A": [5.226, 5.027, 4.919], "angles_deg": [90.1, 89.6, 90.0]}, "gap_eV": {"r²SCAN+rVV10": 3.99, "r²SCAN": 4.09, "PBEsol": 3.63, "LDA": 3.57, "HSE06": 5.17}, "last_filled_and_first_empty_levels'_shifts_from_the_polar_phase_eV": {"HSE06": [-0.11, 0.0]}, "lowest_sites_found": [{"what": "anion vacancy", "bonded_sites": ["Hf", "Hf", "Sc"], "nearest_dopant_A": 2.0}]}, "tetragonal (P4₂/nmc)": {"search": "PET-MAD relaxed 1 start, of which 0 kept this phase, and r²SCAN+rVV10 refined 1.", "not_found": "In r²SCAN+rVV10 it relaxed to a structure nearer to the polar phase. It ended 0.34 Å rms from the pure polar phase, with 6 atoms over 0.7 Å from its sites, and 48% of the way to the tetragonal phase. That end lies at +33.8 meV per formula unit from the polar phase."}, "non-polar orthorhombic (Pbcn)": {"search": "PET-MAD relaxed 19 starts, of which 17 kept this phase, and r²SCAN+rVV10 refined 2.", "not_found": "In r²SCAN+rVV10 it relaxed to a structure nearer to the monoclinic phase. It ended 0.09 Å rms from the pure monoclinic phase, with 0 atoms over 0.7 Å from its sites, and 11% of the way to the tetragonal phase. That end lies at -20.7 meV per formula unit from the polar phase."}, "best-oriented polar": {"search": "PET-MAD relaxed 18 starts, of which 18 kept this phase, and r²SCAN+rVV10 refined 2.", "r²SCAN+rVV10": {"a_b_c_A": [5.276, 5.069, 4.995], "angles_deg": [89.8, 90.3, 90.0], "volume_per_cation_site_A3": 33.4, "by_element": {"Sc": {"coordination": 6.2, "bond_A": 2.139, "bader_charge_e": 2.12}, "Hf": {"coordination": 6.7, "bond_A": 2.131, "bader_charge_e": 2.73}, "O": {"coordination": 3.4, "bond_A": 2.131, "bader_charge_e": -1.37}}, "mean_stress_in_the_plane_GPa": 2.5}, "r²SCAN": {"a_b_c_A": [5.292, 5.08, 5.009], "angles_deg": [89.8, 90.3, 90.0]}, "PBEsol": {"a_b_c_A": [5.273, 5.068, 4.994], "angles_deg": [89.8, 90.3, 90.0]}, "LDA": {"a_b_c_A": [5.226, 5.027, 4.95], "angles_deg": [89.8, 90.3, 90.0]}, "gap_eV": {"r²SCAN+rVV10": 3.92, "r²SCAN": 4.01, "PBEsol": 3.55, "LDA": 3.49, "HSE06": 5.09}, "last_filled_and_first_empty_levels'_shifts_from_the_polar_phase_eV": {"HSE06": [-0.01, 0.02]}}}, "r²SCAN+rVV10_structure_of_the_polar_phase": {"cell_A": [[10.553, 0.0, 0.0], [0.0, 10.138, 0.0], [0.033, 0.033, 10.051]], "fractional_positions": {"Sc": "0.0154 0.0043 0.0026; 0.2230 0.5296 0.2612", "Hf": "0.0164 0.0092 0.4974; 0.9858 0.2432 0.2461; 0.9827 0.2404 0.7502; 0.0186 0.5079 0.0026; 0.0164 0.5073 0.5019; 0.9827 0.7446 0.2481; 0.9832 0.7420 0.7525; 0.2323 0.0112 0.2501; 0.2306 0.0043 0.7471; 0.2579 0.2310 0.9812; 0.2653 0.2429 0.4994; 0.2340 0.5079 0.7492; 0.2646 0.7425 0.9993; 0.2660 0.7439 0.5019; 0.5158 0.0075 0.0031; 0.5169 0.0046 0.5030; 0.5014 0.2347 0.2588; 0.4854 0.2411 0.7501; 0.5129 0.5083 0.9981; 0.5135 0.5101 0.4973; 0.4819 0.7410 0.2486; 0.4844 0.7409 0.7505; 0.7400 0.0063 0.2499; 0.7346 0.0085 0.7521; 0.7683 0.2414 0.9996; 0.7694 0.2424 0.5009; 0.7330 0.5104 0.2491; 0.7333 0.5082 0.7496; 0.7672 0.7407 0.9975; 0.7670 0.7418 0.5008", "O": "0.1403 0.1496 0.1239; 0.1170 0.1472 0.3731; 0.1338 0.1430 0.6222; 0.1170 0.1433 0.8696; 0.0810 0.4067 0.1771; 0.1819 0.4112 0.4331; 0.0664 0.4092 0.6812; 0.1848 0.4082 0.9298; 0.1281 0.6539 0.1250; 0.1126 0.6494 0.3779; 0.1357 0.6433 0.6260; 0.1154 0.6404 0.8750; 0.0669 0.9145 0.1880; 0.1861 0.9137 0.4311; 0.0664 0.9075 0.6758; 0.1830 0.9067 0.9251; 0.3846 0.1383 0.1244; 0.3696 0.1072 0.3731; 0.3860 0.1081 0.6235; 0.3655 0.0995 0.8724; 0.4258 0.3465 0.4144; 0.3169 0.3391 0.6790; 0.4268 0.3411 0.9300; 0.3806 0.6042 0.1253; 0.3650 0.6132 0.3767; 0.3848 0.6054 0.6254; 0.3648 0.6074 0.8741; 0.3199 0.8484 0.1747; 0.4342 0.8415 0.4297; 0.3187 0.8400 0.6794; 0.4353 0.8396 0.9310; 0.6400 0.1422 0.1281; 0.6214 0.1404 0.3797; 0.6363 0.1441 0.6275; 0.6123 0.1434 0.8784; 0.5570 0.4070 0.1766; 0.6780 0.4047 0.4242; 0.5657 0.4078 0.6754; 0.6801 0.4078 0.9276; 0.6318 0.6432 0.1240; 0.6141 0.6432 0.3737; 0.6338 0.6424 0.6233; 0.6157 0.6434 0.8737; 0.5648 0.9143 0.1838; 0.6849 0.9087 0.4306; 0.5668 0.9091 0.6809; 0.6810 0.9108 0.9326; 0.8860 0.1090 0.1248; 0.8680 0.1072 0.3745; 0.8853 0.1058 0.6239; 0.8616 0.1109 0.8719; 0.8182 0.3442 0.1787; 0.9327 0.3420 0.4275; 0.8176 0.3421 0.6776; 0.9346 0.3411 0.9304; 0.8829 0.6047 0.1247; 0.8632 0.6059 0.3743; 0.8848 0.6073 0.6254; 0.8645 0.6036 0.8745; 0.8154 0.8386 0.1783; 0.9325 0.8415 0.4295; 0.8154 0.8399 0.6812; 0.9309 0.8380 0.9290"}}, "run_times": ["one phase's search with PET-MAD, and its r²SCAN+rVV10 relaxations in our DFT code, 5 runs (95 atoms): 493 to 1,087 s each on 4 vCPUs (AMD EPYC).", "one phase's search with PET-MAD, and its r²SCAN+rVV10 relaxations in our DFT code, 5 runs (95 atoms): 920 to 1,996 s each on 8 vCPUs (AMD EPYC).", "tighter r²SCAN+rVV10 relaxations of the phases in our DFT code, 5 runs (95 atoms): 73 to 164 s each on 8 vCPUs (AMD EPYC 9755, Intel Xeon).", "one phase's r²SCAN+rVV10 relaxations in our DFT code as a clamped film, with starts and steps from PET-MAD, 6 runs (95 atoms): 192 to 580 s each on 8 vCPUs (AMD EPYC 9755).", "r²SCAN+rVV10 single points in our DFT code, with a search for lower electronic states and Bader charges (95 atoms): 2,065 s on 8 vCPUs (AMD EPYC 9755).", "the phases, bands and saddle relaxed again in r²SCAN, in our DFT code, with steps from PET-MAD (95 atoms): 3,076 s on 8 vCPUs (AMD EPYC 9755).", "tighter r²SCAN relaxations of the phases in our DFT code (95 atoms): 261 s on 8 vCPUs (AMD EPYC 9755).", "r²SCAN single points in our DFT code, with a search for lower electronic states (95 atoms): 1,130 s on 8 vCPUs (AMD EPYC 9755).", "the phases, bands and saddle relaxed again in PBEsol, in our DFT code, with steps from PET-MAD (95 atoms): 1,739 s on 8 vCPUs (AMD EPYC 9755).", "tighter PBEsol relaxations of the phases in our DFT code (95 atoms): 166 s on 8 vCPUs (AMD EPYC 9755).", "PBEsol single points in our DFT code, with a search for lower electronic states (95 atoms): 210 s on 8 vCPUs (AMD EPYC 9755).", "the phases, bands and saddle relaxed again in LDA, in our DFT code, with steps from PET-MAD (95 atoms): 2,352 s on 8 vCPUs (AMD EPYC 9755).", "tighter LDA relaxations of the phases in our DFT code (95 atoms): 172 s on 8 vCPUs (AMD EPYC 9755).", "LDA single points in our DFT code, with a search for lower electronic states (95 atoms): 209 s on 8 vCPUs (AMD EPYC 9755).", "HSE06 single points in our DFT code, with a search for lower electronic states (95 atoms): 69 s on one H100."]}